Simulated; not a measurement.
{"step": "NH3* + F* → NH2* + HF*", "face": "Ti₅Si₃(0001)", "about": "Part of a network of reactions for the thermal atomic layer deposition of Ti5Si3 on itself. The slab was cut from the crystal at rev-vdW-DF2's lattice (a = 7.444, c = 5.105 Å), and is 7.7 Å thick, with its lowest 53% of atoms held and Si and Ti outermost. In rev-vdW-DF2 it had the lowest surface energy of 13 endings of 3 low-index faces that aren't polar, each in its smallest cell, at chemical potentials midway between those of the film's equilibria with its two neighbouring solids. It's a magnet in rev-vdW-DF2, with up to 0.3 μB on an atom, and the learned potentials that proposed its structures take no spin. In rev-vdW-DF2's tests of this slab with Cl, CO and an adatom, a finer k-mesh than the energies' moved an energy of adsorption by up to 0.005 eV (0.2%), and more held layers by 0.08 eV (3.8%), where the percentages are of those energies' mean size. The moments lie in the slab's held underside, and the calculated crystal has none. They vary by a few μB a cell with the method and the k-mesh, at little cost in energy. r²SCAN+rVV10 would make the clean slab a stronger magnet, and 10 meV an atom lower than without spin, but that state isn't used.", "method": "Plane-wave PAW DFT in our DFT code. rev-vdW-DF2 made the structures and vibrations, from starts that learned potentials proposed, and r²SCAN+rVV10, optB88-vdW and RPBE are single points on those structures. optB88-vdW is close kin to rev-vdW-DF2, so their agreement shows little, and RPBE has no dispersion, so it binds large fragments too weakly. A star marks what is adsorbed. Each fragment is alone in its cell on a clean face, where a film that grows is crowded and rough. Energies are electronic, with no zero-point energy unless they say so. The slab is Ti54Si36, with its lowest 48 atoms held, in a cell of 1.44 nm² by 22.5 Å, with a dipole correction. Its k-mesh is 2×2 shifted for structures and 3×3 shifted for energies, which are extrapolated from a Gaussian smearing of 0.2 eV. Each energy had a search for lower electronic states. rev-vdW-DF2's also tested for a magnet, and the other methods have spin only where it found one. Wavenumbers are with the slab held still, so by the reduced mass the stretch of a bond to one of its atoms is too low, by up to about half where that atom is much the lighter. Reactants and products are each at their lowest found, and apart, from runs that aren't among those timed here. Atoms count as bonded within 1.22 times the sum of their covalent radii plus 0.1 Å, and hollows of different stacking aren't told apart.", "search": "The learned potential PET-MAD began 18 scans and 40 guesses with the bonds half made, and refined the lowest, which it also tried at 24 other places. Another learned potential climbed from 32 copies of the lowest tops. DFT tried 1 of the lowest paths, and a lower one may exist. Moves between sites and conformers are taken to be faster than the step. One calculator jumped between all these structures, which is the likely cause of any warning on its trajectory's energy.", "known_errors": ["Against 15 barriers of small molecules on Ru, Rh, Ir and NiAl, derived from measurements (three are those of functionals that match molecular beams, one of them RPBE), the mean absolute error was 0.41 eV (46% of the mean size) in rev-vdW-DF2, 0.50 (55%) in r²SCAN+rVV10, 0.35 (39%) in optB88-vdW and 0.16 (18%) in RPBE. On average rev-vdW-DF2 put the 7 from the gas 0.56 eV (77%) too low, the 5 splittings on the surface 0.29 eV (31%) too low and the 3 recombinations 0.28 eV (22%) too high. In rev-vdW-DF2, 29 differences between them of over 0.2 eV (0.87 on average) were 58% off, and 86% had the right sign. So rev-vdW-DF2 missed our pass mark (0.2 eV and 25%, with differences under 50% off and 85% right in sign). RPBE met it. Trends between faces are barely tested. No measured case had a halogen, a precursor or a large ligand, or was on Mo or a silicide.", "A random 162 steps were searched again on PET-MAD alone, about three times as hard and from another seed. In rev-vdW-DF2 its top was over 0.1 eV lower (about 14% of a typical barrier) in 24, and that much higher in 11. Only 10 of the lower ones were converged saddles that lead to the products, and those were at most 0.5 eV lower.", "As a test of the program alone, VASP made r²SCAN+rVV10 single points on the same structures for 1099 steps of smaller fragments without spin. Its barriers differed from our DFT code's by a mean 0.004 eV (0.6% of their mean size), and by at most 0.03."], "outcome": "The top is a saddle that was converged on DFT's forces, with a negative curvature along its mode. DFT relaxations from its two sides gave the structures before and after it. Those could stop at 0.05 eV/Å, so either may be a shelf and no true minimum.", "top_above_the_reactants_eV": {"rev-vdW-DF2": 2.12, "r²SCAN+rVV10": 2.24, "optB88-vdW": 2.16, "RPBE": 2.12, "range": "0.12 eV, 6% of their mean size (0.12 eV without RPBE)"}, "reaction_energy_eV": {"rev-vdW-DF2": 1.74, "r²SCAN+rVV10": 1.86, "optB88-vdW": 1.8, "RPBE": 1.73, "range": "0.13 eV, 7% of their mean size (0.12 eV without RPBE)", "signs": "agree"}, "rates": {"about": "By transition-state theory, at kT/h over the highest in free energy of the top and the two sides, with no tunnelling, diffusion or count of equivalent paths. Where two fragments meet, a constant is per site, and is to be multiplied by both coverages. The adsorbate's atoms vibrate harmonically on a rigid slab, with imaginary modes and those under 50 cm⁻¹ raised to that, which understates the entropy of what is loosely bound.", "°C": [200, 300, 400], "forward": {"rev-vdW-DF2_zero_point_change_to_the_top_eV": -0.14, "rev-vdW-DF2_prefactor_over_the_top_at_300_°C_per_s": "2.0e+13", "log10_rate_constant_per_s": {"rev-vdW-DF2": [-7.9, -4.1, -1.4], "r²SCAN+rVV10": [-9.1, -5.1, -2.3], "optB88-vdW": [-8.3, -4.4, -1.7], "RPBE": [-7.9, -4.1, -1.4], "range": [1.2, 1.0, 0.9], "range_without_RPBE": [1.2, 1.0, 0.9]}}, "backward": {"rev-vdW-DF2_zero_point_change_to_the_top_eV": 0.02, "rev-vdW-DF2_prefactor_over_the_top_at_300_°C_per_s": "1.2e+13", "log10_rate_constant_per_s": {"rev-vdW-DF2": [8.7, 9.5, 10.1], "r²SCAN+rVV10": [8.8, 9.6, 10.1], "optB88-vdW": [9.0, 9.7, 10.3], "RPBE": [8.7, 9.5, 10.1], "range": [0.3, 0.2, 0.2], "range_without_RPBE": [0.3, 0.2, 0.2]}}}, "in_rev-vdW-DF2": {"apart": {"NH3*": "N to 1 Ti", "F*": "F to 3 Ti", "HF*": "F to 1 Ti", "NH2*": "N to 3 Ti"}, "along_the_path": {"before": {"eV_against_the_top_on_the_structures_mesh": -0.99, "parting_N1–H4_Å": 1.04, "forming_H4–F5_Å": 1.8, "bonded": "N to 2 Ti; F to 1 Ti"}, "top": {"eV_against_the_top_on_the_structures_mesh": 0.0, "parting_N1–H4_Å": 2.29, "forming_H4–F5_Å": 0.95, "bonded": "N to 3 Ti; F to 1 Ti"}, "after": {"eV_against_the_top_on_the_structures_mesh": -0.36, "parting_N1–H4_Å": 3.72, "forming_H4–F5_Å": 0.99, "bonded": "N to 3 Ti; F to 1 Ti"}}, "at_the_top": {"bonds_to_the_slab_Å": {"N1–Ti(s)": [2.2, 2.24, 2.34], "F5–Ti(s)": [2.37]}, "own_bonds_Å": {"N1–H2": 1.03, "N1–H3": 1.04, "H4–F5": 0.95}, "bader_charge_e": -0.73, "bader_charges_e": {"N1": -1.32, "H2": 0.35, "H3": 0.29, "H4": 0.69, "F5": -0.73}, "work_function_eV": {"clean": 4.54, "with_it": 4.11}, "d_band_centre_of_the_bonded_atoms_when_clean_eV": 0.95, "moment_of_the_cell_μB": {"clean": 2.07, "with_it": 3.63}, "largest_move_of_a_slab_atom_Å": 0.23, "wavenumbers_cm-1": "375i 69 118 149 189 325 342 452 478 540 698 1505 3096 3262 3662", "structure_Å": "N1 0.00 0.00 1.23; H2 0.81 -0.01 1.87; H3 -0.73 0.48 1.80; H4 -0.81 -1.75 2.46; F5 -0.30 -2.53 2.28; Ti(s) -0.08 -1.84 0.03; Ti(s) -1.57 0.91 -0.26; Ti(s) 1.45 0.92 -0.21"}}, "doubts": ["Some of these results are doubtful; see the notes after them."], "notes_on_the_results": {"doubts": ["NH3* has no spin in r²SCAN+rVV10, which would make the slab a stronger magnet. Its energy includes rev-vdW-DF2's change with spin less the clean slab's, of -0.01 eV.", "NH3* had the program's warning on its electronic state: unconfirmed state.", "F* has no spin in r²SCAN+rVV10, which would make the slab a stronger magnet. Its energy includes rev-vdW-DF2's change with spin less the clean slab's, of -0.04 eV.", "F* had the program's warning on its electronic state: changed order, unconfirmed state.", "HF* has no spin in r²SCAN+rVV10, which would make the slab a stronger magnet. Its energy includes rev-vdW-DF2's change with spin less the clean slab's, of -0.01 eV.", "HF* had the program's warning on its electronic state: unconfirmed state.", "NH2* has no spin in r²SCAN+rVV10, which would make the slab a stronger magnet. Its energy includes rev-vdW-DF2's change with spin less the clean slab's, of -0.04 eV.", "NH2* had the program's warning on its electronic state: unconfirmed state.", "The top has no spin in r²SCAN+rVV10, which would make the slab a stronger magnet. Its energy includes rev-vdW-DF2's change with spin less the clean slab's, of -0.03 eV.", "The top had the program's warning on its electronic state: unconfirmed state."]}, "run_times": ["a search for a fragment's poses with the learned potential PET-MAD (94 atoms): 164 s on 16 vCPUs (Intel Xeon).", "a search for a step's saddles with the learned potential PET-MAD (95 atoms): 2,574 s on 16 vCPUs (AMD EPYC).", "rev-vdW-DF2 search for a saddle and its ends in our DFT code, with the learned potential PET-MAD choosing the steps (95 atoms): 1,753 s on 16 vCPUs (AMD EPYC).", "rev-vdW-DF2 relaxation of a slab in our DFT code (90 atoms): 360 s on 16 vCPUs (AMD EPYC).", "rev-vdW-DF2 single point on a slab in our DFT code, with a search for lower electronic states, 5 runs (90 to 95 atoms): 80 to 2,765 s each on 16 vCPUs (AMD EPYC, Intel Xeon).", "r²SCAN+rVV10 single point on a slab in our DFT code, with a search for lower electronic states, 2 runs (90 to 95 atoms): 157 to 187 s each on 16 vCPUs (AMD EPYC).", "optB88-vdW single point on a slab in our DFT code, with a search for lower electronic states, 2 runs (90 to 95 atoms): 805 to 1,603 s each on 16 vCPUs (AMD EPYC, Intel Xeon).", "RPBE single point on a slab in our DFT code, with a search for lower electronic states, 2 runs (90 to 95 atoms): 799 to 1,584 s each on 16 vCPUs (AMD EPYC).", "searches for saddles and their ends with a learned potential, and not DFT (95 atoms): 35 s on one shared H100.", "rev-vdW-DF2 force constants of an adsorbate by finite differences in our DFT code (95 atoms): 1,168 s on 16 vCPUs (AMD EPYC)."]}